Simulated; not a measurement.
{"formula": "C8H12BGaIN4S2", "space_group": "C2/m", "property": "electric field gradients and quadrupole couplings", "method": {"name": "r²SCAN+rVV10", "program": "dft", "known_error": "In our tests on 74 crystals, 83 quadrupole couplings of various elements lay typically 10% from the measured ones, and within 25% four times in five, though small ones can be far off."}, "notes": ["The gradients are for atoms at rest. Vzz is the tensor's principal value of largest size. A coupling is the size of eQVzz/h, for the isotope's tabulated quadrupole moment Q (Stone, IAEA, INDC(NDS)-0833, 2021). A site's number counts its element's sites in the structure's order.", "Spin–orbit coupling is left out, which can move the gradients at and beside I. In our tests it moved some heavy elements' by next to nothing, and Bi's in Bi₂Se₃ by over half.", "Our tests had no ²H, and no ¹⁴N in a molecule. Where water or a CH₃, NH₃ or NH₄ group turns, a measured coupling is an average, and can be far smaller.", "The remaining notes are on the crystal's structure and ground state.", "In a crystal of molecules, the gap in r²SCAN+rVV10 was typically 35 to 45% narrower than by G₀W₀ in our tests."], "caution": "Some of these results are doubtful; see the notes after them.", "values": {"sites": {"Ga": {"Vzz_1e21_V_per_m2": -8.76, "asymmetry": 0.72, "isotope": "69Ga", "quadrupole_coupling_size_MHz": 36.2, "highest_NQR_line_MHz": 19.6}, "B": {"Vzz_1e21_V_per_m2": -1.91, "asymmetry": 0.69, "isotope": "11B", "quadrupole_coupling_size_MHz": 1.87, "highest_NQR_line_MHz": 1.01}, "C1": {"Vzz_1e21_V_per_m2": 3.89, "asymmetry": 0.03}, "C2": {"Vzz_1e21_V_per_m2": -2.41, "asymmetry": 0.48}, "C3": {"Vzz_1e21_V_per_m2": -2.14, "asymmetry": 0.29}, "C4": {"Vzz_1e21_V_per_m2": 0.57, "asymmetry": 0.52}, "N1": {"Vzz_1e21_V_per_m2": -4.96, "asymmetry": 0.1, "isotope": "14N", "quadrupole_coupling_size_MHz": 2.45, "highest_NQR_line_MHz": 1.9}, "N2": {"Vzz_1e21_V_per_m2": 3.9, "asymmetry": 0.06, "isotope": "14N", "quadrupole_coupling_size_MHz": 1.93, "highest_NQR_line_MHz": 1.47}, "H1": {"Vzz_1e21_V_per_m2": 1.82, "asymmetry": 0.06, "isotope": "2H", "quadrupole_coupling_size_MHz": 0.126, "highest_NQR_line_MHz": 0.096}, "H2": {"Vzz_1e21_V_per_m2": 1.87, "asymmetry": 0.06, "isotope": "2H", "quadrupole_coupling_size_MHz": 0.129, "highest_NQR_line_MHz": 0.099}, "H3": {"Vzz_1e21_V_per_m2": 2.93, "asymmetry": 0.12, "isotope": "2H", "quadrupole_coupling_size_MHz": 0.203, "highest_NQR_line_MHz": 0.158}, "H4": {"Vzz_1e21_V_per_m2": 2.79, "asymmetry": 0.09, "isotope": "2H", "quadrupole_coupling_size_MHz": 0.193, "highest_NQR_line_MHz": 0.149}, "H5": {"Vzz_1e21_V_per_m2": 2.72, "asymmetry": 0.08, "isotope": "2H", "quadrupole_coupling_size_MHz": 0.188, "highest_NQR_line_MHz": 0.145}, "H6": {"Vzz_1e21_V_per_m2": 2.65, "asymmetry": 0.08, "isotope": "2H", "quadrupole_coupling_size_MHz": 0.183, "highest_NQR_line_MHz": 0.141}, "H7": {"Vzz_1e21_V_per_m2": 2.93, "asymmetry": 0.09, "isotope": "2H", "quadrupole_coupling_size_MHz": 0.202, "highest_NQR_line_MHz": 0.157}, "S": {"Vzz_1e21_V_per_m2": 21.2, "asymmetry": 0.92, "isotope": "33S", "quadrupole_coupling_size_MHz": 35.6, "highest_NQR_line_MHz": 20.1}, "I": {"Vzz_1e21_V_per_m2": 49.7, "asymmetry": 0.08, "Vzz_axis": "towards a neighbouring Ga", "isotope": "127I", "quadrupole_coupling_size_MHz": 827, "highest_NQR_line_MHz": 248}}}, "structure": {"cell": {"a": 12.106, "b": 11.786, "c": 11.048, "beta": 121.26}, "sites": [["Ga", "4i", 0.115, 0, 0.0488], ["B", "4i", 0.278, 0, 0.4619], ["C", "8j", 0.0148, 0.3372, 0.1671], ["C", "8j", 0.0543, 0.2418, 0.388], ["C", "8j", 0.1248, 0.1511, 0.4658], ["C", "8j", 0.1579, 0.1701, 0.2887], ["N", "8j", 0.0757, 0.2526, 0.2785], ["N", "8j", 0.1891, 0.1071, 0.404], ["H", "4i", 0.3263, 0, 0.5892], ["H", "4i", 0.3549, 0, 0.424], ["H", "8j", -0.0093, 0.2997, 0.3979], ["H", "8j", -0.032, 0.3988, 0.1991], ["H", "8j", 0.0876, 0.379, 0.1528], ["H", "8j", 0.0574, 0.2969, 0.9316], ["H", "8j", 0.1354, 0.1147, 0.5608], ["S", "8j", 0.2191, 0.1613, 0.1783], ["I", "4i", 0.1888, 0, 0.8652]], "relaxed_in": "r²SCAN+rVV10", "starting_structure": "a measured one from the Crystallography Open Database"}, "ground_state": {"method": "r²SCAN+rVV10", "program": "dft", "energy_above_hull_meV_per_atom": 263, "magnetic_order": "none"}, "notes_on_the_results": {"notes": ["By Löwdin's projections, I's p orbital along the axis of Vzz holds 1.54 electrons, and the two across it 1.92 each on average. These counts move charge from anions to cations, so they compare only between sites with like neighbours, and to about 0.03 electron. In our tests such counts followed large changes of a gradient, but not always those of about 10%.", "Where the asymmetry is near 1, Vzz's sign and axis say little."]}, "run_times": {"this_property": ["r²SCAN+rVV10 single point with electric field gradients (58 atoms, 60 k-points): 26 s on 16 vCPUs (Intel Xeon).", "r²SCAN+rVV10 single point (58 atoms, 60 k-points): 35 s on 16 vCPUs (AMD EPYC).", "Together these used 16 vCPU-minutes."]}}